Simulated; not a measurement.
{"formula": "NaFeO2", "space_group": "P4_12_12", "property": "refractive index and optical absorption", "method": {"name": "r²SCAN+U by independent particles, moved to HSE06's gap, without excitons, local fields, phonons or spin–orbit coupling", "program": "dft", "known_error": "We have no test on magnets, and in our tests on 54 other crystals with direct gaps over 1.2 eV, it missed the refractive index measured below the gap by 3% on average."}, "notes": ["In a magnet one shift for all transitions is crude, and those within an ion's own shell, which colour many such crystals, are missing.", "The onsets share the error of HSE06's gap. In our tests on 44 magnetic insulators of 3d metals, HSE06 missed the measured gap, mostly an edge of absorption, by 0.7 eV on average, and was usually too wide.", "Coordinates of k are in the reciprocal axes of the conventional cell.", "The remaining notes are on the crystal's structure and ground state.", "A real form can lie above another if it is made at high pressure or temperature. DFT can also misrank two forms, as r²SCAN puts rutile above anatase, and hcp Co above bcc.", "In our tests on oxides, the gap in r²SCAN with a U missed measured ones by 0.5 eV on average, and was about as often too wide as too narrow.", "r²SCAN+U can choose the wrong magnetic order, or give one to a crystal that really has none."], "values": {"refractive_index_at_long_wavelengths": 1.82, "electronic_permittivity": 3.3, "refractive_index_at_589_nm": 1.87, "refractive_index_at_589_nm_by_polarisation": {"across c": 1.88, "along c": 1.86}, "birefringence_at_long_wavelengths": 0.018, "birefringence_at_589_nm": 0.022, "abbe_number": 21, "onset_of_direct_absorption_at_1_per_μm_eV": 4.65, "onset_above_band_gap_eV": 0.11, "onset_of_direct_absorption_at_10_per_μm_eV": 4.74, "direct_absorption_at_589_nm_per_μm": 0, "efficiency_of_an_ideal_solar_cell_0.5_μm_thick_by_direct_absorption_percent": 0.0}, "structure": {"cell": {"a": 5.562, "c": 7.185}, "sites": [["Na", "4a", 0.198, 0.198, 0], ["Fe", "4a", 0.8141, 0.8141, 0], ["O", "8b", 0.1464, 0.7783, 0.9636]], "relaxed_in": "r²SCAN+U (U = 2.5 eV on Fe)", "starting_structure": "a calculated one from the Materials Project"}, "ground_state": {"method": "r²SCAN+U", "program": "dft", "energy_above_hull_meV_per_atom": 10, "magnetic_order": "antiferromagnetic"}, "notes_on_the_results": {"notes": ["Every transition is moved up by 1.08 eV, which makes the least direct gap 4.64 eV, as in HSE06. The band gap in HSE06 is 4.54 eV, and without phonons nothing is absorbed between the two.", "The transition across r²SCAN+U's least direct gap, at a point near k = (0.45, 0.45, 0), is weak: its Kane energy 2|p|²/m is 0.12 eV, as a mean over polarisations (0.17 across c and 0.02 along c). The first transition at that point whose mean Kane energy is 1 eV or more lies 1.42 eV higher. But absorption is strong just above that gap, so the transition across the least direct gap doesn't describe the edge.", "The polarisations' onsets lie close together: their spread, from where one reaches 1 per μm to where all do, is 0.04 eV.", "Up to 12 eV, the mean ε₂, smoothed, has 5 peaks, of which the lowest in energy and the most prominent are 5.6 at 5.5 eV, 4.3 at 6.6 eV, 2.6 at 7.9 eV and 2.1 at 10.9 eV.", "The remaining notes are on the crystal's structure and ground state.", "The crystal lies 10 meV per atom above another structure of this formula, one from the Materials Project in space group R-3m."]}, "run_times": {"this_property": ["HSE06 single point with band energies (16 atoms, 32 k-points, bands at 2 k-points, spin-polarised): 61 s on 16 vCPUs (Intel Xeon).", "r²SCAN+U single point with independent-particle optics, 2 runs (16 atoms, 192 k-points, spin-polarised): 51 s (1 k-point for the optics, 48 empty bands) and 8.7 min (69 empty bands) on 16 vCPUs (AMD EPYC).", "Together these used 2.8 vCPU-hours."]}}